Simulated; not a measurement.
{"material": "amorphous B₅₈Si₂₃N₁₉ at 2.611 g/cm³", "nominal_atomic_percent": {"B": 58.0, "N": 19.0, "Si": 23.0}, "how_its_cells_were_made": "Learned potentials (NEPs) cooled 6 melts of about 100 atoms (starting temperature 3000 to 3800 K) at 6.5 to 27 K/ps, at the stated density. Of several coolings of each, the amorphous one of lowest energy was annealed by the learned potential PET-MAD. The amorphous ones were 6 from NEP89. VASP, in r²SCAN+rVV10 without spin, then relaxed each glass's atoms at 0 K. Springs hindered gas molecules from forming while it was hot. The density is an input. So fast a quench leaves far more dangling bonds than a real film has, and the composition may really crystallise or unmix.", "cell": "Number 2 of 6. One cell's values scatter about the glass's.", "atoms_in_the_cell": {"B": 59, "N": 19, "Si": 23}, "structure": {"method": "A learned potential's quench, last relaxed in r²SCAN+rVV10 by our DFT code.", "cubic_cell_side_angstrom": 9.952, "positions_angstrom": {"B": [[3.59, 8.76, 8.06], [4.84, 7.7, 5.55], [8.56, 1.62, 1.99], [1.45, 1.7, 5.08], [8.62, 7.82, 5.32], [9.17, 7.7, 9.32], [5.71, 7.19, 9.5], [1.49, 0.67, 3.65], [7.71, 8.24, 6.91], [7.8, 9.89, 8.02], [8.29, 4.64, 8.68], [5.41, 8.58, 4.13], [2.9, 7.32, 8.66], [0.24, 8.52, 5.31], [8.24, 7.05, 8.01], [5.42, 5.91, 8.32], [4.42, 7.24, 3.86], [3.67, 8.74, 6.23], [3.79, 5.9, 7.78], [2.93, 9.59, 3.83], [8.68, 5.94, 3.32], [2.71, 7.65, 3.46], [6.35, 7.4, 7.81], [8.67, 2.4, 9.45], [3.15, 7.29, 5.25], [4.15, 8.17, 9.66], [1.77, 2.96, 0.89], [1.0, 8.93, 3.78], [8.51, 3.45, 3.92], [5.65, 3.27, 2.21], [4.09, 6.41, 9.48], [3.68, 0.26, 5.52], [4.05, 8.72, 2.89], [0.2, 0.3, 4.8], [2.92, 1.66, 6.18], [1.05, 2.62, 6.36], [9.1, 8.78, 8.09], [8.73, 0.02, 1.41], [6.31, 9.22, 7.27], [5.44, 8.69, 8.64], [1.39, 3.8, 7.51], [6.56, 9.91, 9.16], [5.38, 6.38, 6.6], [3.35, 4.37, 5.45], [5.42, 2.74, 6.61], [3.41, 5.9, 6.12], [9.79, 1.4, 6.21], [1.56, 7.58, 4.73], [0.05, 0.35, 0.22], [8.71, 1.08, 4.5], [3.87, 3.08, 6.49], [2.97, 4.45, 7.16], [6.37, 0.75, 5.65], [5.21, 9.45, 5.73], [9.31, 0.71, 7.78], [3.01, 1.24, 4.33], [3.96, 9.1, 1.2], [8.34, 9.24, 9.79], [2.72, 0.02, 7.01]], "N": [[5.38, 3.26, 3.61], [6.53, 1.99, 6.45], [6.27, 4.32, 1.5], [6.39, 6.97, 0.85], [9.76, 1.43, 9.09], [8.49, 5.62, 7.55], [5.02, 5.97, 3.35], [3.88, 5.57, 0.83], [7.42, 0.46, 4.77], [8.24, 3.24, 8.32], [6.14, 5.26, 5.84], [8.52, 4.56, 2.97], [8.38, 5.15, 0.08], [4.67, 2.39, 1.48], [8.81, 6.93, 2.29], [8.35, 2.58, 0.89], [8.72, 6.32, 4.82], [8.65, 2.12, 3.4], [8.35, 3.73, 5.37]], "Si": [[1.13, 6.97, 9.64], [1.24, 1.23, 1.76], [3.05, 0.89, 8.81], [3.81, 2.59, 3.17], [7.3, 8.88, 4.05], [3.65, 3.6, 0.49], [1.94, 4.0, 2.54], [5.45, 5.81, 1.72], [9.27, 8.58, 2.72], [4.64, 3.97, 8.34], [5.08, 4.72, 4.55], [2.32, 6.21, 1.79], [1.92, 9.39, 0.32], [7.95, 4.14, 1.37], [4.94, 0.77, 0.34], [1.5, 3.93, 4.78], [0.58, 6.03, 5.3], [0.53, 5.55, 7.6], [1.32, 2.54, 9.0], [8.22, 2.51, 6.63], [7.82, 5.24, 5.89], [0.78, 9.45, 6.9], [8.1, 6.81, 0.66]]}}, "density": {"method": "It's an input.", "g_per_cm3": 2.61}, "pressure": {"method": "The static pressure at that density, in r²SCAN+rVV10 by our DFT code.", "known_error": "It was within 1.5 GPa of VASP's in 19 films. It depends on the quench, and isn't a prediction of a deposited film's stress.", "gpa": 0.7}, "thermal_conductivity": {"method": "Calculated by the harmonic theory of Allen and Feldman, in r²SCAN+rVV10 without spin, by our plane-wave PAW DFT code. That relaxed the cell's atoms again at its volume, to 0.003 eV/Å, and found its force constants by perturbation theory, at 500 eV and the k-point (¼, ¼, ¼). They were interpolated to 4×4×4 wavevectors. The long-ranged forces of the Born charges are left out in this cell, where the filled and empty levels at that k-point, which may be a defect's, lie within 0.5 eV, and the levels there are smeared by 0.05 eV. A mode's diffusivity sums its couplings to the others by the heat flux, and we gave that sum's delta function a Gaussian's standard deviation of 1.8 meV, which is four spacings of the lower half of the modes. The modes have Bose–Einstein statistics, and the structure is frozen at every temperature. Anharmonicity, the long free paths of sound waves, any electrons' heat and a film's interfaces are left out.", "known_error": "It failed its check, and can read far too low. For 17 films of silicon nitride, silicon and carbon at room temperature, it gave a median 0.7 of the measured value, and 0.4 to 1.0 for eight in ten. It told them apart no better than one constant does. Hydrogenated silicon came out at a third of the measured value, and a bulk diamond-like carbon at under a tenth. Three carbon films read 0.8 to 1.5 at room temperature, and 0.4 to 0.9 at 100 K.", "cautions": ["Some of these results are doubtful; see the notes after them."], "at_300_k_w_per_m_k": 1.14, "along_x_y_and_z_at_300_k_w_per_m_k": [0.9, 1.21, 1.3], "by_temperature_w_per_m_k": {"100 K": 0.426, "150 K": 0.683, "200 K": 0.882, "250 K": 1.03, "300 K": 1.14, "400 K": 1.28, "500 K": 1.36, "600 K": 1.41}, "notes_on_the_results": {"cautions": ["In this cell, halving or doubling the Gaussian changes the value at 100 K by 22%."]}}, "run_times": ["r²SCAN+rVV10 relaxation, perturbation theory and Allen–Feldman sums in our DFT code (101 atoms): 374 s on 16 vCPUs (AMD EPYC)."]}